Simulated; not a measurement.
{"formula": "Mg2TeS", "space_group": "R3m", "property": "electronic permittivity and Born charges", "method": {"name": "HSE06 perturbation theory, with the ions held, on the structure from r²SCAN+rVV10", "program": "dft", "known_error": "In our tests of HSE06 on 19 crystals without moments, the electronic permittivity was typically 2% from the measured one, and at worst 35% too low."}, "notes": ["The indices and the reflectance, at normal incidence, hold well below the gap and above the vibrations, and the polarisability is by Clausius and Mossotti's relation. A single permittivity is a mean over directions, and the single index and the reflectance follow from the mean electronic permittivity. The principal indices are listed lowest first, and the birefringence is their spread.", "Tensors have x along a and y in the plane of a and b, and a Born tensor is that of the atom at its site's listed position, with a row for each direction of the field. An element's sites are numbered in the structure's order.", "The structure's stability wasn't tested in HSE06.", "The values leave out spin–orbit coupling.", "The remaining notes are on the crystal's structure and ground state.", "The gap in r²SCAN+rVV10 is typically 20 to 30% too narrow, by our tests.", "With spin–orbit coupling a gap in r²SCAN+rVV10 is usually too narrow, so it needn't be nearer the real one than the gap without."], "caution": "The crystal's structure or ground state is in some doubt; see the notes after the results.", "structure": {"cell": {"a": 4.26, "c": 21.056}, "sites": [["Mg", "3a", 0, 0, 0], ["Mg", "3a", 0, 0, 0.4805], ["Te", "3a", 0, 0, 0.6124], ["S", "3a", 0, 0, 0.1159]], "relaxed_in": "r²SCAN+rVV10", "starting_structure": "a calculated one from the Materials Project"}, "values": {"electronic_permittivity": 4.5, "refractive_index": 2.12, "principal_refractive_indices": [2.107, 2.129, 2.129], "birefringence": 0.022, "reflectance_below_the_gap": 0.129, "electronic_polarisability_Å3_per_formula_unit": 14.2, "electronic_permittivity_tensor": [[4.53, 0, 0], [0, 4.53, 0], [0, 0, 4.44]], "born_charges_e": [{"site": "Mg1", "mean": 1.8, "tensor": [[1.81, 0, 0], [0, 1.81, 0], [0, 0, 1.78]]}, {"site": "Mg2", "mean": 2.04, "tensor": [[1.98, 0, 0], [0, 1.98, 0], [0, 0, 2.17]]}, {"site": "Te", "mean": -1.76, "tensor": [[-1.75, 0, 0], [0, -1.75, 0], [0, 0, -1.77]]}, {"site": "S", "mean": -2.09, "tensor": [[-2.04, 0, 0], [0, -2.04, 0], [0, 0, -2.18]]}]}, "ground_state": {"method": "r²SCAN+rVV10", "program": "dft", "energy_above_hull_meV_per_atom": 97, "magnetic_order": "none"}, "notes_on_the_results": {"notes": ["The remaining notes are on the crystal's structure and ground state.", "Another structure of this formula, one from Alexandria in space group I-42d, lies 42 meV per atom below the crystal."]}, "run_times": {"this_property": ["HSE06 single point (4 atoms, 32 k-points): 6 s on 16 vCPUs (Intel Xeon).", "HSE06 DFPT permittivity and Born charges with their ground state (4 atoms, 32 k-points, 864-point k-mesh for the field's response in a reduced basis, 3×3×3 k-mesh for the exact exchange in that response): 3.4 min on 32 vCPUs (Intel Xeon).", "Together these used 1.8 vCPU-hours."]}}